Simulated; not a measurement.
{"formula": "SrNb2O3(PO4)2", "space_group": "R-3m", "property": "surface energy and band edges", "of": {"face": "(1 0 -1 1)", "terminations": ["half a plane of SrO2, with Nb at 0.57 Å beneath it as cut", "half a plane of SrO2, with Nb at 0.57 Å beneath it as cut"]}, "method": {"name": "r²SCAN on a slab", "program": "dft"}, "notes": ["The cut leaves half of one plane on each side, and a face that ends in a whole plane can have very different values.", "The cut breaks 12.1 Sr–O (2.73 to 3.05 Å) and 8.1 Nb–O (1.88 to 2.06 Å) bonds per nm², for the two new faces together.", "The slab's two sides end in the same planes, but their atoms may lie differently, so its energy and stress are their means, and any pair of numbers has one for each.", "The slab is bare and stoichiometric. A learned potential (PET-OMat) chose its cut and starting positions, from which r²SCAN relaxed it, with its middle held.", "The remaining notes are on the crystal's structure and ground state.", "The gap in r²SCAN is typically 20 to 30% too narrow, by our tests."], "caution": "Some of these results are doubtful; see the notes after them.", "structure": {"cell": {"a": 5.273, "c": 27.755}, "sites": [["Sr", "3a", 0, 0, 0], ["Nb", "6c", 0, 0, 0.127], ["P", "6c", 0, 0, 0.3934], ["O", "6c", 0, 0, 0.3394], ["O", "9d", 0.5, 0, 0.5], ["O", "18h", 0.1591, 0.8409, 0.5868]], "relaxed_in": "r²SCAN", "starting_structure": "a calculated one, made by putting other elements into a structure from the Materials Project or the Crystallography Open Database and relaxing it with the learned potential PET-OMat", "slab": {"atoms": 160, "thickness_A": 22.5, "surface_cell": {"a": 9.74, "b": 10.55, "gamma": 74.3}}}, "values": {"mean_surface_energy_J_per_m2": null, "ionisation_energy_eV": null, "electron_affinity_eV": null}, "ground_state": {"method": "r²SCAN", "program": "dft", "energy_above_hull_meV_per_atom": 32, "magnetic_order": "none"}, "notes_on_the_results": {"notes": ["More than 3.5 Å below the face, neighbouring atoms move 1.0 Å against each other as the slab relaxes, so it may no longer be a piece of this crystal. So its figures are unreliable, and none is given as a value."], "on_the_method": {"known_error": "None applies, since it gives no value."}}, "run_times": {"this_property": ["The learned potential PET-OMat, first guess at the structure, which DFT may not use (16 atoms): 12 s on 4 vCPUs (Intel Xeon).", "The learned potential PET-OMat, screening and relaxations of candidate slabs, 4 runs (at most 128 atoms): from 6.8 min (1 face) to 20 min (13 faces) on 16 vCPUs (AMD EPYC), summing to 43 min.", "r²SCAN relaxation in a fixed cell, 6 runs (cell with vacuum): from 36 s (64 atoms, 8 k-points, 6 steps) to 9.3 min (160 atoms, 4 k-points, 15 steps) on 16 vCPUs (Intel Xeon), summing to 24 min.", "r²SCAN single point, 15 runs: from 18 s (64 atoms, 6 k-points, cell with vacuum) to 15 min (160 atoms, 36 k-points, cell with vacuum) on 16 vCPUs (Intel Xeon), summing to 42 min.", "r²SCAN single point, 5 runs: from 35 s (32 atoms, 28 k-points) to 98 s (32 atoms, 36 k-points) on 4 vCPUs (Intel Xeon), summing to 4.1 min.", "r²SCAN single point with band energies, 3 runs (cell with vacuum): from 1.7 min (96 atoms, 12 k-points, bands at 18 k-points) to 7.8 min (160 atoms, 4 k-points, bands at 14 k-points) on 16 vCPUs (Intel Xeon), summing to 15 min.", "r²SCAN single point with band energies, 2 runs (16 atoms, bands at 1 k-point): 18 s (49 k-points) and 18 s (32 k-points) on 4 vCPUs (Intel Xeon).", "HSE06 single point with band energies (16 atoms, 49 k-points, bands at 1 k-point): 19 s on 16 vCPUs (Intel Xeon).", "HSE06 single point (64 atoms, 6 k-points, cell with vacuum): 2.3 min on 16 vCPUs (Intel Xeon).", "Together these used 34 vCPU-hours.", "These runs were for 5 cuts of its faces together."]}}